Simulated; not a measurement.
{"step": "Al(CH3CH(CH2)CH3)(Cp)* → Al(Cp)* + CH3CH(CH2)CH3*", "abbreviations": {"CH3CH(CH2)CH3": "isobutyl, C4H9", "Cp": "cyclopentadienyl, C5H5"}, "face": "Al₃Sc(111)", "about": "Part of a network of reactions for the thermal atomic layer deposition of Al3Sc on itself. The slab was cut from the crystal at rev-vdW-DF2's lattice (a = 4.094 Å), and is 7.3 Å thick, with its lowest 50% of atoms held and Al and Sc outermost. In rev-vdW-DF2 it had the lowest surface energy of 9 endings of 5 low-index faces that aren't polar, each in its smallest cell, at chemical potentials midway between those of the film's equilibria with its two neighbouring solids. In rev-vdW-DF2's tests of this slab with Cl, CO and an adatom, a finer k-mesh than the energies' moved an energy of adsorption by up to 0.03 eV (2.3%), a wider cell (where the site was the same) by 0.04 eV (2.8%), and more held layers by 0.11 eV (7.6%), where the percentages are of those energies' mean size.", "method": "Plane-wave PAW DFT in our DFT code. rev-vdW-DF2 made the structures and vibrations, from starts that learned potentials proposed, and r²SCAN+rVV10, optB88-vdW and RPBE are single points on those structures. optB88-vdW is close kin to rev-vdW-DF2, so their agreement shows little, and RPBE has no dispersion, so it binds large fragments too weakly. A star marks what is adsorbed. Each fragment is alone in its cell on a clean face, where a film that grows is crowded and rough. Energies are electronic, with no zero-point energy unless they say so. The slab is Al84Sc28, with its lowest 56 atoms held, in a cell of 2.03 nm² by 25 Å, with a dipole correction. Its k-mesh is 2×2 shifted for structures and 2×2 shifted for energies, which are extrapolated from a Gaussian smearing of 0.2 eV. Each energy had a search for lower electronic states. rev-vdW-DF2's also tested for a magnet, and the other methods have spin only where it found one. Wavenumbers are with the slab held still, so by the reduced mass the stretch of a bond to one of its atoms is too low, by up to about half where that atom is much the lighter. Reactants and products are each at their lowest found, and apart, from runs that aren't among those timed here. Atoms count as bonded within 1.22 times the sum of their covalent radii plus 0.1 Å, and hollows of different stacking aren't told apart.", "search": "The learned potential PET-MAD began 18 scans and 40 guesses with the bonds half made, and refined the lowest, which it also tried at 24 other places. Another learned potential climbed from 32 copies of the lowest tops. DFT tried 4 of the lowest paths, and a lower one may exist. Moves between sites and conformers are taken to be faster than the step. One calculator jumped between all these structures, which is the likely cause of any warning on its trajectory's energy.", "known_errors": ["Against 15 barriers of small molecules on Ru, Rh, Ir and NiAl, derived from measurements (three are those of functionals that match molecular beams, one of them RPBE), the mean absolute error was 0.41 eV (46% of the mean size) in rev-vdW-DF2, 0.50 (55%) in r²SCAN+rVV10, 0.35 (39%) in optB88-vdW and 0.16 (18%) in RPBE. On average rev-vdW-DF2 put the 7 from the gas 0.56 eV (77%) too low, the 5 splittings on the surface 0.29 eV (31%) too low and the 3 recombinations 0.28 eV (22%) too high. In rev-vdW-DF2, 29 differences between them of over 0.2 eV (0.87 on average) were 58% off, and 86% had the right sign. So rev-vdW-DF2 missed our pass mark (0.2 eV and 25%, with differences under 50% off and 85% right in sign). RPBE met it. Trends between faces are barely tested. No measured case had a halogen, a precursor or a large ligand, or was on Mo or a silicide.", "In all 26 whole reactions that were checked against tabulated enthalpies (of metal halides, carbonyls and RuO₄), all four methods put the way from the gaseous precursor to the film too far uphill, by a mean 1.6 to 1.9 eV a molecule (47% to 57% of the mean size). Their spread doesn't show this error, and how it's shared among the steps is unknown.", "A random 162 steps were searched again on PET-MAD alone, about three times as hard and from another seed. In rev-vdW-DF2 its top was over 0.1 eV lower (about 14% of a typical barrier) in 24, and that much higher in 11. Only 10 of the lower ones were converged saddles that lead to the products, and those were at most 0.5 eV lower.", "As a test of the program alone, VASP made r²SCAN+rVV10 single points on the same structures for 1099 steps of smaller fragments without spin. Its barriers differed from our DFT code's by a mean 0.004 eV (0.6% of their mean size), and by at most 0.03."], "outcome": "The top is a saddle that was converged on DFT's forces, with a negative curvature along its mode. DFT relaxations from its two sides gave the structures before and after it. Those could stop at 0.05 eV/Å, so either may be a shelf and no true minimum.", "top_above_the_reactants_eV": {"rev-vdW-DF2": 0.67, "r²SCAN+rVV10": 0.65, "optB88-vdW": 0.73, "RPBE": 0.69, "range": "0.08 eV, 12% of their mean size (0.08 eV without RPBE)"}, "reaction_energy_eV": {"rev-vdW-DF2": -0.05, "r²SCAN+rVV10": -0.22, "optB88-vdW": 0.05, "RPBE": -0.31, "range": "0.36 eV, 229% of their mean size (0.27 eV without RPBE)", "signs": "differ"}, "rates": {"about": "By transition-state theory, at kT/h over the highest in free energy of the top and the two sides, with no tunnelling, diffusion or count of equivalent paths. Where two fragments meet, a constant is per site, and is to be multiplied by both coverages. The adsorbate's atoms vibrate harmonically on a rigid slab, with imaginary modes and those under 50 cm⁻¹ raised to that, which understates the entropy of what is loosely bound.", "°C": [200, 300, 400], "forward": {"rev-vdW-DF2_zero_point_change_to_the_top_eV": -0.01, "rev-vdW-DF2_prefactor_over_the_top_at_300_°C_per_s": "3.2e+12", "log10_rate_constant_per_s": {"rev-vdW-DF2": [5.5, 6.7, 7.6], "r²SCAN+rVV10": [5.7, 6.9, 7.8], "optB88-vdW": [4.8, 6.2, 7.1], "RPBE": [5.3, 6.6, 7.5], "range": [0.9, 0.7, 0.7], "range_without_RPBE": [0.9, 0.7, 0.7]}}, "backward": {"rev-vdW-DF2_zero_point_change_to_the_top_eV": -0.04, "rev-vdW-DF2_prefactor_over_the_top_at_300_°C_per_s": "1.7e+12", "log10_rate_constant_per_s": {"rev-vdW-DF2": [4.9, 6.2, 7.1], "r²SCAN+rVV10": [3.4, 4.9, 6.0], "optB88-vdW": [5.3, 6.5, 7.4], "RPBE": [2.0, 3.8, 5.1], "range": [3.3, 2.7, 2.3], "range_without_RPBE": [1.9, 1.6, 1.4]}}}, "in_rev-vdW-DF2": {"apart": {"Al(CH3CH(CH2)CH3)(Cp)*": "Al to 2 Al and 1 Sc; C to 1 Sc", "Al(Cp)*": "Al to 3 Al", "CH3CH(CH2)CH3*": "C to 1 Al and 1 Sc; C to 1 Sc; H to 1 Sc"}, "along_the_path": {"before": {"eV_against_the_top_on_the_structures_mesh": -0.66, "parting_Al1–C2_Å": 2.02, "bonded": "Al to 2 Al; C to 1 Sc"}, "top": {"eV_against_the_top_on_the_structures_mesh": 0.0, "parting_Al1–C2_Å": 2.44, "bonded": "Al to 3 Al and 1 Sc; C to 1 Al; C to 1 Sc"}, "after": {"eV_against_the_top_on_the_structures_mesh": -0.56, "parting_Al1–C2_Å": 4.91, "bonded": "Al to 2 Al and 1 Sc; C to 1 Al and 1 Sc; H to 1 Sc"}}, "at_the_top": {"bonds_to_the_slab_Å": {"Al1–Al(s)": [2.62, 2.64, 2.92], "Al1–Sc(s)": [3.18], "C2–Al(s)": [2.26], "C15–Sc(s)": [2.82]}, "own_bonds_Å": {"Al1–C2": 2.44, "C2–C5": 1.55, "C5–C7": 1.53, "C5–C11": 1.53, "C15–C17": 1.42, "Al1–C19": 2.27, "C17–C19": 1.41, "Al1–C21": 2.21, "C19–C21": 1.45, "C15–C23": 1.41, "C21–C23": 1.42}, "bader_charge_e": -0.8, "bader_charges_e": {"Al1": 0.79, "C2": -0.7, "C5": 0.07, "C7": 0.02, "C11": 0.02, "C15": -0.18, "C17": -0.09, "C19": -0.29, "C21": -0.34, "C23": -0.09}, "work_function_eV": {"clean": 4.43, "with_it": 3.98}, "d_band_centre_of_the_bonded_atoms_when_clean_eV": 1.96, "largest_move_of_a_slab_atom_Å": 0.31, "wavenumbers_cm-1": "107i 39 49 61 69 78 97 123 135 145 160 166 181 227 248 284 353 378 384 481 532 558 587 747 767 787 794 826 830 856 887 895 916 937 982 988 1000 1040 1051 1053 1111 1144 1168 1183 1235 1296 1302 1325 1338 1343 1349 1364 1412 1421 1425 1434 1446 1447 2726 2826 2871 2912 2920 2973 2983 2995 3002 3019 3117 3127 3134 3144", "structure_Å": "Al1 0.00 0.00 1.87; C2 0.83 2.27 2.20; H3 0.15 1.80 2.95; H4 0.20 3.17 1.97; C5 2.05 2.75 3.02; H6 2.78 3.19 2.31; C7 2.74 1.60 3.74; H8 2.99 0.78 3.05; H9 2.10 1.20 4.54; H10 3.68 1.94 4.21; C11 1.64 3.86 3.99; H12 0.89 3.49 4.71; H13 2.51 4.22 4.56; H14 1.20 4.72 3.45; C15 -1.65 -2.10 2.82; H16 -2.24 -2.90 2.36; C17 -2.14 -0.83 3.22; H18 -3.14 -0.45 3.05; C19 -1.09 -0.13 3.85; H20 -1.18 0.83 4.36; C21 0.08 -0.98 3.84; H22 1.02 -0.79 4.35; C23 -0.30 -2.20 3.22; H24 0.36 -3.05 3.04; Sc(s) -1.63 -1.99 0.00; Al(s) -1.35 0.88 -0.22; Al(s) 1.64 1.71 0.16; Al(s) 1.21 -1.21 -0.12"}}, "notes": ["Whatever has over nine atoms other than H is in a wider cell than the rest. Each energy is taken against its own cell's clean slab."], "run_times": ["a search for a fragment's poses with the learned potential PET-MAD (136 atoms): 1,345 s on 16 vCPUs (AMD EPYC).", "a search for a step's saddles with the learned potential PET-MAD (136 atoms): 2,055 s on 16 vCPUs (AMD EPYC).", "rev-vdW-DF2 search for a saddle and its ends in our DFT code, with the learned potential PET-MAD choosing the steps, 2 runs (136 atoms): 1,308 to 2,258 s each on 16 vCPUs (Intel Xeon).", "rev-vdW-DF2 relaxation of a slab in our DFT code (112 atoms): 53 s on 16 vCPUs (AMD EPYC).", "rev-vdW-DF2 single point on a slab in our DFT code, with a search for lower electronic states, 3 runs (112 to 136 atoms): 30 to 324 s each on 16 vCPUs (AMD EPYC, Intel Xeon).", "r²SCAN+rVV10 single point on a slab in our DFT code, with a search for lower electronic states, 2 runs (112 to 136 atoms): 126 to 151 s each on 16 vCPUs (AMD EPYC).", "optB88-vdW single point on a slab in our DFT code, with a search for lower electronic states, 2 runs (112 to 136 atoms): 43 to 60 s each on 16 vCPUs (AMD EPYC, Intel Xeon).", "RPBE single point on a slab in our DFT code, with a search for lower electronic states, 2 runs (112 to 136 atoms): 31 to 50 s each on 16 vCPUs (AMD EPYC, Intel Xeon).", "searches for saddles and their ends with a learned potential, and not DFT (136 atoms): 22 s on one shared H100.", "rev-vdW-DF2 force constants of an adsorbate by finite differences in our DFT code, 4 runs (136 atoms): 688 to 2,504 s each on 16 vCPUs (AMD EPYC, Intel Xeon)."]}